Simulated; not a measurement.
{"formula": "SrGaGe2", "space_group": "P-3m1", "property": "relaxed structure and formation energy", "method": {"name": "r²SCAN", "program": "dft", "known_error": "On alloys and other crystals with few anions or none in our tests, it missed measured formation enthalpies by 0.05 eV per atom and volumes by 1.5% on average."}, "notes": ["A learned potential took the relaxation's first steps, and DFT finished it. No distortion of lower symmetry was looked for, except any that an order of spins or orbitals brings, so the crystal may be unstable against one.", "The hull is built from a list of measured and predicted phases of these elements, in the same method. Most of those were relaxed by a learned potential and then loosely by DFT, which in a few left the potential's cell as it was.", "The states at the Fermi level are averaged over about 0.1 eV.", "A label such as Ge1 counts that element's sites, in the structure's order.", "Our list of phases has no other structure of this formula, so none was compared."], "structure": {"cell": {"a": 4.208, "c": 12.541}, "sites": [["Sr", "2c", 0, 0, 0.2028], ["Ga", "2d", "1/3", "2/3", 0.42], ["Ge", "2d", "1/3", "2/3", 0.0389], ["Ge", "2d", "1/3", "2/3", 0.6345]], "relaxed_in": "r²SCAN", "before_relaxation": {"source": "a calculated one, made by putting other elements into a structure from the Materials Project or the Crystallography Open Database and relaxing it with the learned potential PET-OMat", "space_group": "P-3m1", "cell": {"a": 4.305, "c": 12.375}, "sites": [["Sr", "2c", 0, 0, 0.2019], ["Ga", "2d", "1/3", "2/3", 0.42], ["Ge", "2d", "1/3", "2/3", 0.0383], ["Ge", "2d", "1/3", "2/3", 0.6349]]}}, "values": {"formation_energy_eV_per_atom": -0.457, "energy_above_hull_meV_per_atom": 30, "cohesive_energy_eV_per_atom": 3.56, "band_gap_eV": 0.0, "states_at_fermi_level_per_eV_per_atom": 0.13, "unenhanced_sommerfeld_coefficient_mJ_per_K2_per_mol_of_atoms": 0.3, "density_g_per_cm3": 5.23, "volume_Å3_per_atom": 24.04, "magnetic_order": "none", "dimensions_of_bonding": 3, "is_polar": false, "nearest_neighbours_Å": {"Ga–Ge": 2.52, "Ge–Ge": 2.62, "Sr–Ge": 3.17}, "neighbours": {"Sr": "6 Ge (3 at 3.17 and 3 at 3.18 Å) and 3 Ga at 3.65 Å", "Ga": "4 Ge (3 at 2.52 and 1 at 2.69 Å), 3 Ga at 3.15 Å and 3 Sr at 3.65 Å", "Ge1": "3 Ge at 2.62 Å and 3 Sr at 3.18 Å", "Ge2": "4 Ga (3 at 2.52 and 1 at 2.69 Å) and 3 Sr at 3.17 Å"}, "lowest_mixture_of_other_formulas": [{"formula": "Sr3Ga4Ge6", "space_group": "C2/m", "share_of_atoms": 0.812, "formation_energy_eV_per_atom": -0.468, "structure_is_by_analogy": true}, {"formula": "SrGe2", "space_group": "P-3m1", "share_of_atoms": 0.188, "formation_energy_eV_per_atom": -0.572, "structure_is_from": "the Materials Project"}], "energy_above_that_mixture_meV_per_atom": 30}, "notes_on_the_results": {"notes": ["The formation energy is relative to fcc Sr (ferromagnetic in r²SCAN, unlike the real metal; the moments lower it by about 8 meV per atom), α-Ga and diamond Ge.", "No moments survive from a start with parallel spins.", "It has no gap, as the valence and conduction bands overlap, by at least 0.45 eV."]}, "run_times": {"relaxation_and_ground_state": ["r²SCAN single point, 4 runs (8 atoms): from 9 s (225 k-points, light settings) to 27 s (225 k-points, spin-polarised, light settings) on 4 vCPUs (Intel Xeon), summing to 70 s.", "r²SCAN relaxation (8 atoms, 225 k-points, 5 steps): 9 s on 16 vCPUs (AMD EPYC).", "r²SCAN single point with band energies, 2 runs (8 atoms, 288 k-points): 7 s (bands at 166 k-points) and 47 s (bands at 450 k-points) on 16 vCPUs.", "r²SCAN single point with band energies, 2 runs (8 atoms, 288 k-points): 19 s (bands at 43 k-points) and 19 s (bands at 36 k-points) on 4 vCPUs (Intel Xeon).", "Together these used 24 vCPU-minutes."]}}